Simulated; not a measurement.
{"property": "capture of carriers at a defect's level", "host": "orthorhombic Si₂N₂O", "formula": "Si2N2O", "space_group": "Cmc2_1", "defect": "Sc on a site of Si", "symbol": "Sc_Si", "level": "(+1/0)", "series": ["Capture at the levels of Sc_Si in orthorhombic Si₂N₂O", "Capture at the (+1/0) level of Sc_Si in orthorhombic Si₂N₂O, alone and with a neighbouring defect", "Capture at the (+1/0) level of defects on a site of Si in orthorhombic Si₂N₂O", "Capture at the (+1/0) level of Sc on a cation's site, in several hosts"], "method": "Every value is calculated by DFT, and not measured, in our plane-wave PAW DFT code. Each is under its method's name: the screened hybrid HSE06; DD-r²SCAN, which is r²SCAN with a share of 1/ε∞ = 0.311 of unscreened exact exchange; the middle-range hybrid HISS; or plain r²SCAN, whose gap is too narrow. The cell has 160 sites, on r²SCAN's lattice, with one mean-value k-point and smooth cutoffs centred on 510 eV (HSE06 and HISS) and 540 eV (DD-r²SCAN and r²SCAN). Each charge's start came from a search of many sites, shapes and spins in r²SCAN and HSE06. HSE06 relaxed those starts. To find two states that a downhill path joins, one charge's structure is then given the other charge and relaxed. Each method relaxed both states at those spins, and followed each along the line through the minima, with closed shells kept unpolarised. Lower electronic states were searched for at both minima's structures, and not at the other points. The points take a looser SCF tolerance than the default, which moved a test's energy by under 0.2 meV. Where the carrier leaves its orbital on the defect, the difference of the two curves is extended as a straight line. Levels have Kumagai and Oba's correction (Phys. Rev. B 89, 195205), and count from that method's own band edges. The ions beyond the cell are added, as a second vibration that a point charge displaces, to the relaxation energies, Huang–Rhys factors, light, barriers and cross-sections. Cross-sections follow Alkauskas, Yan and Van de Walle (Phys. Rev. B 90, 075202), on each method's anharmonic curves. All take HSE06's electron–phonon coupling with the bands within 26 meV of the edge, uncorrected for the cell's charge, and a point charge's Sommerfeld factor at HSE06's harmonic mean mass. That analysis is by our own code. There is no spin–orbit coupling, dispersion term, vibrational entropy or narrowing of the gap by vibrations.", "lab_check": {"result": "This kind missed most of the marks that were set before it was compared with measurements. Only its levels passed. The figures are HSE06's, mostly for Si, Ge and GaN, and no gate oxide or silicon nitride was checked.", "levels": "Passed in HSE06 and DD-r²SCAN, and missed in the other two. 55 of 57 were found, and missed by 0.13 eV on average (10% of the gap), and by up to 0.67. DD-r²SCAN's missed by 0.13, HISS's by 0.18 and r²SCAN's by 0.28. Differences within a host missed by 0.14 eV, which is 90% of their mean size, though those over 0.2 eV had the right sign in 93% of pairs. The only three in oxides (Ga₂O₃ and ZnO) were all about 0.4 eV too shallow (34 to 71% of their depth). HSE06's gaps of GaN and AlN are 8% too narrow, and the other hybrids' 5 to 16% too wide. Oxides' gaps may be further off.", "relaxation_energies": "Missed. 20 were too large by 0.17 eV on average (53% of the measured mean), as an offset and not a factor, and the other hybrids' were larger still. In GaN about 0.07 eV of that comes from how the measured ones are defined. Changes within a host were good to 28%, and those over 0.1 eV had the right sign in 96% of pairs. Ten phonon energies were 37% too low, largely as they leave out the ions beyond the cell.", "light": "Missed. All 16 energies were too low, by 0.45 eV on average (17%; DD-r²SCAN's missed by 12% and HISS's by 11%) and by up to 1.3 in ZnO, though changes over 0.2 eV within a host all had the right sign. Ten widths in GaN were within 11% on average, but their order was unreliable.", "cross_sections": "Missed badly. 30 of 44 got a value. The 16 that release under three times their relaxation energy were off by a median factor of 10, and by up to 10⁵. The other 14 were off by a median factor of about 6,000, and by up to 10¹⁰ or more, nearly all too low, as were all 7 at attractive centres.", "barriers": "Missed. The cross-sections' own had a value for only 11, which missed by 0.02 eV on average, or as much as their size. Of the 16 classical barriers on the curves, 8 were under 0.1 eV, and the rest were 0.12 to 2.3 eV. So a high barrier or a small cross-section here doesn't show that the real capture is slow."}, "known_error": "A random sample, of 69 levels of 25 defects, was repeated in HSE06 in a cell about twice as large, at one k-point. In gaps over 2 eV the levels moved by 0.3% of the gap on average, the relaxation energies by 1.5% of their mean and the barriers by 5% of theirs. In narrower gaps those were 1.3%, 7% and 27%, the last mostly in a few cases. Cross-sections typically moved under twofold, but at worst by over 10⁵ (in Ge). By the later, fuller set of those repeats, about one in nine distances between the minima, and one in seven Huang–Rhys factors, moved by 10% or more. Searching 26 crossings in all coordinates changed their barriers by about 20% of their mean, and lowered 5 by over 0.1 eV. In a small cell, VASP's HSE06 repeated 172 sums of the two relaxation energies to 0.3% of their mean in the wider gaps, and to 0.5% in the narrower. In one more it ended in another electronic state, and was 55% higher. A barrier that rests on an extended curve is rough. Searching 47 defects again, with three times the random moves, found a state that was over 0.1 eV lower at 5 of their 154 stable charges (3%), all in oxides.", "definitions": "Q is the mass-weighted distance along the straight line from the higher charge's minimum (x = 0) to the lower's (x = 1). A charge's relaxation energy is its energy at the other's structure above its own minimum. Its phonon energy is from the cell's curvature along Q about that minimum, and its Huang–Rhys factor counts the phonons in its relaxation. A barrier on the curves is the least classical energy at which the two states meet, with the carrier at its band's edge. Tunnelling or a crossing off the line can make a real activation energy far lower, and a repulsive centre's field adds to it. Marcus's is (released − λ)²/4λ, for the mean relaxation energy λ, where the two are within twofold. A capture is inverted if it releases more than the final charge's relaxation energy. Light's energies are vertical ones, between the level and that band's edge. They're given where they lie in the gap and both charges keep the carrier on the defect, and don't show that it glows. A width is at half height, for a Gaussian. It takes one vibration along the line for all those in the cell, and so is narrower than they would give wherever soft and stiff ones both take part. A cross-section is for direct capture by many phonons alone, into one final structure, and is the coefficient over √(3kT/m), with the density-of-states mass. It leaves out capture through excited or hydrogen-like states, other vibrations, Auger capture and light, so a real one can be far larger. The carrier is taken to be in its band, though many oxides trap holes by themselves. A host's atom between the sites, with an empty site beside it, has sometimes just swung aside by about 1 Å, with its bonds whole. A small v is a vacancy.", "band_gap_eV": {"HSE06": 6.6, "DD-r²SCAN": 8.05, "HISS": 7.43, "r²SCAN": 5.63}, "level_above_valence_band_eV": {"HSE06": 0.08, "DD-r²SCAN": 0.92, "HISS": 0.5}, "distance_between_the_minima_u½Å": {"HSE06": 1.32, "DD-r²SCAN": 1.29, "HISS": 1.29}, "longest_move_of_an_atom_Å": {"HSE06": 0.15, "DD-r²SCAN": 0.13, "HISS": 0.13}, "part_of_each_relaxation_energy_from_ions_beyond_the_cell_eV": 0.24, "states": [{"charge": 1, "net_spin_μB": 2, "structure_in_HSE06": "One Sc lies 0.41 Å from a 4-fold site of Si, with 1 O at 1.84 Å and 4 N at 1.97 to 2.87 Å.", "relaxation_is_a_rough_one_from_an_extended_curve_in": "HSE06 and HISS", "relaxation_energy_eV": {"HSE06": 0.79, "DD-r²SCAN": 0.98, "HISS": 1.04}, "phonon_energy_meV": {"HSE06": 53, "DD-r²SCAN": 62, "HISS": 63}, "Huang_Rhys_factor": {"HSE06": 12.0, "DD-r²SCAN": 14.0, "HISS": 14.0}}, {"charge": 0, "net_spin_μB": 1, "structure_in_HSE06": "One Sc lies 0.41 Å from a 4-fold site of Si, with 1 O at 1.87 Å and 4 N at 1.98 to 2.86 Å.", "relaxation_energy_eV": {"HSE06": 0.97, "DD-r²SCAN": 1.12, "HISS": 1.14}, "phonon_energy_meV": {"HSE06": 61, "DD-r²SCAN": 68, "HISS": 70}, "Huang_Rhys_factor": {"HSE06": 14.0, "DD-r²SCAN": 15.0, "HISS": 15.0}}], "electron_capture": {"reaction": "Sc_Si(+1) + e⁻ → Sc_Si(0)", "centre": "attractive", "energy_released_eV": {"HSE06": 6.52, "DD-r²SCAN": 7.13, "HISS": 6.93}, "barrier_rests_on_an_extended_curve_in": "HSE06, DD-r²SCAN and HISS", "barrier_on_the_curves_eV": {"HSE06": "over 2.5", "DD-r²SCAN": "over 2.5", "HISS": "over 2.5"}, "Marcus's_barrier_eV": {"HSE06": "over 2.5", "DD-r²SCAN": "over 2.5", "HISS": "over 2.5"}, "emitted_light_eV": {"HSE06": 5.55, "DD-r²SCAN": 6.01, "HISS": 5.79}, "its_width_at_0_K_eV": {"HSE06": 0.64, "DD-r²SCAN": 0.7, "HISS": 0.71}, "doubts_on_the_cross_section": "In HSE06 the capture releases over three times its relaxation energy, where one vibration gives far too little, and other routes usually take over. An attractive centre often captures much faster through its hydrogen-like states.", "direct_multiphonon_cross_section_at_300_K_cm²": {"HSE06": "under 1e-24", "DD-r²SCAN": "under 1e-24", "HISS": "under 1e-24"}, "in_HSE06": {"coupling_eV_per_u½Å": 0.058, "coupling_taken_at": "Sc_Si(+1)", "Sommerfeld_factor_at_300_K": 18.0}}, "hole_capture": {"reaction": "Sc_Si(0) + h⁺ → Sc_Si(+1)", "centre": "neutral", "energy_released_eV": {"HSE06": 0.08, "DD-r²SCAN": 0.92, "HISS": 0.5}, "barrier_rests_on_an_extended_curve_in": "HSE06", "barrier_on_the_curves_eV": {"DD-r²SCAN": 0.0, "HISS": 0.08}, "Marcus's_barrier_eV": {"HSE06": 0.18, "DD-r²SCAN": 0.0, "HISS": 0.08}, "absorbed_light_that_frees_the_carrier_eV": {"HSE06": 1.04, "DD-r²SCAN": 2.04, "HISS": 1.64}, "doubts_on_the_cross_section": "A value over 1.8e-14 cm² passes what s-wave scattering allows at 300 K, so it only shows that the capture is very fast.", "direct_multiphonon_cross_section_at_300_K_cm²": {"HSE06": 2.5e-16, "DD-r²SCAN": 8.7e-14, "HISS": 8.5e-15}, "its_range_among_the_hybrids_in_decades": 2.5, "in_HSE06": {"coupling_eV_per_u½Å": 0.12, "coupling_taken_at": "Sc_Si(+1)", "Sommerfeld_factor_at_300_K": 1.0, "coefficient_at_300_K_cm³_per_s": 1.9e-09, "cross_section_cm²": {"150 K": 8.2e-17, "450 K": 6.1e-16}, "its_activation_energy_near_300_K_eV": 0.06}}, "agreement_between_methods": {"the_level_lies": {"in the gap's lower half": "HSE06, DD-r²SCAN and HISS"}, "the_lower_barrier_on_the_curves_is": {"the hole's": "HSE06, DD-r²SCAN and HISS"}, "the_electron's_capture_is": {"inverted": "HSE06, DD-r²SCAN and HISS"}, "the_hole's_capture_is": {"not inverted": "HSE06, DD-r²SCAN and HISS"}, "range_of_λ_among_the_hybrids_as_percent_of_its_mean": 21}, "atoms_in_HSE06": {"orbital_that_takes_the_carrier": "By Löwdin's projections at x = 0.5 and one k-point, which can make like atoms differ, it has 53% on N2 (mostly p), 7% on N5 (mostly p), 6% on N6 (mostly p) and 5% on N4 (mostly p), and 6% on the half of the atoms that is furthest from the defect.", "bonds_and_near_distances_that_change_most_Å_from_+1_to_0": ["N2–Sc1 2.085 → 1.980", "Si2–N2 1.734 → 1.661", "N2–Si1 1.733 → 1.664", "N5–Si2 1.713 → 1.742", "Si1–N4 1.734 → 1.761", "O1–Sc1 1.843 → 1.868"], "columns": "atom | place at x = 0, in Å from the defect's middle | move to x = 1, in Å | moments at x = 0 and 1, in μB | Bader charges likewise", "nearest_atoms": ["Sc1 | 0.00 0.00 0.00 | -0.02 0.00 -0.06 | 0.04 0.01 | 2.05 2.04", "O1 | 1.75 0.21 0.55 | -0.02 -0.04 0.02 | 0.01 0.01 | -1.52 -1.54", "N1 | -1.42 1.02 0.91 | -0.02 0.01 0.00 | 0.04 0.03 | -2.21 -2.24", "N2 | -0.76 -0.58 -1.85 | 0.14 0.06 -0.01 | 0.65 0.00 | -1.70 -2.26", "N3 | -0.62 -1.91 0.83 | -0.01 0.00 0.01 | 0.69 0.69 | -1.67 -1.67", "N4 | -1.05 2.16 -1.57 | -0.02 0.03 0.00 | 0.03 0.00 | -2.36 -2.38", "Si1 | -1.61 0.79 -2.47 | 0.07 -0.06 0.03 | 0.04 0.00 | 3.23 3.24", "Si2 | -0.20 -2.09 -2.49 | 0.00 0.07 0.04 | 0.04 0.00 | 3.24 3.24", "O2 | 1.35 -2.17 -2.07 | 0.01 -0.14 -0.03 | 0.03 0.00 | -1.68 -1.69", "N5 | -1.11 -3.27 -1.64 | 0.00 0.00 0.00 | 0.07 0.01 | -2.34 -2.38", "N6 | -1.17 0.89 -4.11 | -0.02 0.01 -0.01 | 0.04 0.00 | -2.37 -2.40"]}, "curves_in_HSE06": {"columns": "x | Q in u½Å | the cell's energy in eV above its own minimum, of Sc_Si(+1) | of Sc_Si(0). Brackets mark a point that the curve leaves out, as one charge's electrons are changing their state there or before it, and a dash one that wasn't obtained.", "points": ["-2.08 | -2.74 | 2.589 | –", "-1.52 | -2.00 | 1.395 | –", "-0.99 | -1.31 | 0.601 | –", "-0.51 | -0.67 | 0.154 | (1.231)", "0.00 | 0.00 | 0.000 | 0.726", "0.25 | 0.33 | 0.035 | 0.416", "0.50 | 0.66 | 0.130 | 0.188", "0.75 | 0.99 | (0.248) | 0.047", "1.00 | 1.32 | (0.323) | 0.000", "1.43 | 1.89 | (0.487) | 0.145", "1.87 | 2.47 | (0.932) | 0.605", "2.33 | 3.07 | (1.707) | 1.402", "2.80 | 3.69 | (2.878) | 2.599"]}, "host_crystal": {"primitive_cell_Å": ["0.0000 0.0000 4.8559", "4.4423 2.7505 0.0000", "-4.4423 2.7505 0.0000"], "supercell_matrix": [[-2, 2, 1], [-2, -2, -1], [0, -2, 1]], "nearest_image_Å": 13.5, "means_over_directions_in_r²SCAN": {"optical_permittivity": 3.21, "static_permittivity": 5.98, "mean_longitudinal_optical_phonon_meV": 130}, "masses_of_one_band_and_valley_in_HSE06": {"electron": {"density_of_states": 0.46, "harmonic_mean": 0.46}, "hole": {"density_of_states": 2.3, "harmonic_mean": 2.3}}}, "notes_on_the_results": {"notes_with_values_in_HSE06_unless_they_name_another_method": ["In r²SCAN a carrier spread over the cell on relaxing, so there are no values."]}, "run_times": ["HSE06 relaxation and search for lower electronic states in our DFT code, 3 runs (160 atoms): 21 to 35 s each on one H100.", "HSE06 in our DFT code: both charges' relaxations, the points of both curves, and the searches for lower electronic states (160 atoms): 200 s on one H100.", "HSE06 relaxation of the perfect supercell, and band edges in the primitive cell, in our DFT code (160 atoms): 15 s on one H200.", "HSE06 electron–phonon couplings with the band edges in our DFT code (160 atoms): 85 s on one H100.", "DD-r²SCAN in our DFT code: both charges' relaxations, the points of both curves, and the searches for lower electronic states (160 atoms): 288 s on one H100.", "DD-r²SCAN relaxation of the perfect supercell, and band edges in the primitive cell, in our DFT code (160 atoms): 26 s on one H200.", "HISS in our DFT code: both charges' relaxations, the points of both curves, and the searches for lower electronic states (160 atoms): 266 s on one H100.", "HISS relaxation of the perfect supercell, and band edges in the primitive cell, in our DFT code (160 atoms): 36 s on one H200.", "r²SCAN in our DFT code: both charges' relaxations, the points of both curves, and the searches for lower electronic states (160 atoms): 946 s on 32 vCPUs (AMD EPYC 9755).", "r²SCAN relaxation of the perfect supercell, and band edges in the primitive cell, in our DFT code (160 atoms): 18 s on 32 vCPUs (AMD EPYC)."]}